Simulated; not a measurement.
{"formula": "Y4C7", "space_group": "P2_1/c", "property": "Seebeck coefficient against doping and temperature", "of": {"carriers": "electrons"}, "method": {"name": "Boltzmann equation at a constant relaxation time, on r²SCAN's bands with spin–orbit coupling", "program": "The DFT code and BoltzTraP2 26.3.1", "known_error": "In our tests on six undoped semimetals at 300 K, it had the wrong sign in four, and missed the measured coefficients by 9 to 177 μV/K. In our tests on 18 doped crystals with gaps under 1 eV in r²SCAN, it missed 76 measured coefficients by 24 μV/K in the median, and nine in ten by under 100. Our checks add no k-points between the lines that a note describes, so a value can occasionally be off by several times what they show, above all where many bands cross near an edge, as in a supercell."}, "notes": ["The undoped values hang on the gap, and the coefficient above all on the assumption that electrons and holes have the same relaxation time.", "Each mass is that of one parabolic band with as many electrons and the same conductivity or Seebeck coefficient. Those are of the electrons alone, and count the undoped crystal's own among them.", "While one sign of carrier conducts, the coefficient depends on how the relaxation time changes with energy, and not on its length. The second set of values has scattering in proportion to the density of states, which in doped crystals missed measurements by more, nearly always falling short, and sometimes had the wrong sign.", "Doping only moves the Fermi level in the static crystal's bands, which is crude at 10²¹ per cm³. Phonon drag and polarons are left out, and whether the crystal can be so doped or so heated isn't calculated."], "caution": "Some of these results are doubtful; see the notes after them.", "values": {"net_doping_per_cm3": [1e+18, 1e+19, 1e+20, 1e+21], "seebeck_coefficient_microvolt_per_K": {"300 K": [-86, -158, -60, null], "600 K": [-49, -91, -109, null], "900 K": [-46, -64, -127, null]}, "seebeck_coefficient_with_scattering_by_density_of_states_microvolt_per_K": {"300 K": [-114, null, -29, null], "600 K": [-80, -94, -62, null], "900 K": [-78, -82, -77, null]}, "seebeck_coefficient_by_axis_microvolt_per_K": {"best conducting": {"300 K": [-153, -167, -57, null], "600 K": [-117, -140, -106, null], "900 K": [-110, -120, -132, null]}, "second": {"300 K": [54, -128, -67, null], "600 K": [67, 11, -114, null], "900 K": [50, 28, -111, null]}, "third": {"300 K": [null, null, null, null], "600 K": [null, null, null, null], "900 K": [null, null, -139, null]}}, "conductivity_over_relaxation_time_1e18_per_ohm_m_s": {"300 K": [0.66, 1.3, 9.4, null], "600 K": [2.5, 2.7, 9.0, null], "900 K": [5.1, 5.3, 9.3, null]}, "conductivity_over_relaxation_time_by_axis_1e18_per_ohm_m_s": {"best conducting": {"300 K": [1.3, 3.0, 20, null], "600 K": [4.6, 5.4, 19, null], "900 K": [9.2, 9.8, 19, null]}, "second": {"300 K": [0.59, 0.86, 6.5, null], "600 K": [2.5, 2.5, 6.5, null], "900 K": [5.2, 5.2, 7.3, null]}, "third": {"300 K": [null, null, null, null], "600 K": [null, null, null, null], "900 K": [0.83, 0.83, 1.3, null]}}, "undoped_seebeck_coefficient_microvolt_per_K": {"300 K": -59, "600 K": -44, "900 K": -44}, "undoped_seebeck_coefficient_with_scattering_by_density_of_states_microvolt_per_K": {"300 K": -101, "600 K": -78, "900 K": -77}, "undoped_seebeck_coefficient_by_axis_microvolt_per_K": {"best conducting": {"300 K": -136, "600 K": -114, "900 K": -108}, "second": {"300 K": 87, "600 K": 73, "900 K": 53}, "third": {"300 K": null, "600 K": null, "900 K": null}}, "undoped_conductivity_over_relaxation_time_1e18_per_ohm_m_s": {"300 K": 0.63, "600 K": 2.5, "900 K": 5.1}, "undoped_conductivity_over_relaxation_time_by_axis_1e18_per_ohm_m_s": {"best conducting": {"300 K": 1.2, "600 K": 4.5, "900 K": 9.1}, "second": {"300 K": 0.61, "600 K": 2.5, "900 K": 5.2}, "third": {"300 K": null, "600 K": null, "900 K": 0.83}}, "undoped_carriers_of_each_sign_per_cm3": {"300 K": 3.3e+18, "600 K": 1.5e+19, "900 K": 3.7e+19}, "fermi_level_above_the_conduction_band_bottom_eV": {"300 K": [-0.01, 0.02, 0.16, null], "600 K": [0.0, 0.01, 0.15, null], "900 K": [0.01, 0.02, 0.13, null]}, "conductivity_mass_in_electron_masses": {"300 K": [0.23, 0.24, 0.3, null], "600 K": [0.28, 0.28, 0.32, null], "900 K": [0.32, 0.32, 0.34, null]}, "seebeck_mass_in_electron_masses": {"300 K": [0.4, 0.41, 0.44, null], "600 K": [0.43, 0.43, 0.45, null], "900 K": [0.46, 0.46, 0.48, null]}, "highest_power_factor_over_relaxation_time_1e10_W_per_m_K2_s": {"300 K": 4.3, "600 K": 12, "900 K": 25}, "doping_at_that_power_factor_per_cm3": {"300 K": 3e+19, "600 K": 8e+20, "900 K": 9e+20}, "seebeck_coefficient_at_that_power_factor_microvolt_per_K": {"300 K": -118, "600 K": -51, "900 K": -72}, "with_a_coefficient_of_at_least_100_microvolt_per_K": {"highest_power_factor_over_relaxation_time_1e10_W_per_m_K2_s": {"600 K": 11, "900 K": 20}, "doping_at_that_power_factor_per_cm3": {"600 K": 1e+20, "900 K": 3e+20}, "seebeck_coefficient_at_that_power_factor_microvolt_per_K": {"600 K": -105, "900 K": -100}}, "gap_of_these_bands_eV": 0.05}, "structure": {"cell": {"a": 3.713, "b": 13.709, "c": 6.472, "beta": 104.62}, "sites": [["Y", "4e", 0.0544, 0.1632, 0.1604], ["Y", "4e", 0.3676, 0.0553, 0.7397], ["C", "2a", 0, 0, 0], ["C", "4e", 0.2665, 0.6048, 0.0495], ["C", "4e", 0.3803, 0.6964, 0.0472], ["C", "4e", 0.4676, 0.2162, 0.9239]], "relaxed_in": "r²SCAN", "starting_structure": "a calculated one from the Materials Project"}, "ground_state": {"method": "r²SCAN", "program": "dft", "energy_above_hull_meV_per_atom": 0, "magnetic_order": "none"}, "notes_on_the_results": {"notes": ["The undoped crystal's own electrons and holes change the coefficient by 10 μV/K or more up to 10¹⁹ per cm³ at 300 K, up to 10¹⁹ at 600 K and up to 10²⁰ at 900 K, and the second set's often at heavier doping and lower temperature too. Those values hang on the gap, and on giving electrons and holes the same relaxation time. r²SCAN usually makes a gap too narrow. HSE06 gives these bands a gap of 0.33 eV.", "The bands have a gap of 0.05 eV, against a gap or overlap of under 0.05 eV without spin–orbit coupling. A narrow gap or an overlap can change much with the method, and these results with it.", "The sums count the calculated bands' states within 1.2 eV of the band edges, with BoltzTraP2's limit on the Fermi function's argument (fd._FD_XMAX) set to 60. For the second set, our script finds the mean squared velocity at each energy in bins of 0.005 meV, on up to eight randomly shifted k-meshes.", "BoltzTraP2 interpolated the bands from 2,366 k-points that symmetry leaves distinct, and misses further points near the edges by about 1 meV. The crystal's lattice planes lie up to 13.7 Å apart, so each k-point near a band edge was put on a line of 16 across the zone, at right angles to those planes. As a check, the sums were repeated with lines of half as many, and with a Fourier series that is smoother from one line to the next, and on a coarser mesh of the interpolated bands, each time with other random shifts. That changes the given tables of Seebeck coefficients and conductivities by 5% or less, with a coefficient's size taken as at least 86 μV/K and at most 500. Any that it changes by over 5%, or doesn't give, is null, as is an axis's coefficient wherever its conductivity is. So is any mass or power factor that rests on one, or itself changes by over 10%, or whose best doping isn't settled.", "If the real crystal has a gap, even HSE06 may leave it too narrow or closed, since the structure was relaxed without one, which can move the bonds that set it.", "A Seebeck coefficient is also null where the Fermi level would lie over 0.5 eV beyond the gap, which wasn't calculated.", "The values without an axis are for grains of all orientations side by side. In so low a symmetry the axes are the conductivity's principal ones, which are found anew at each doping and temperature. It can conduct under 5% as well along the third as it does at best, so the coefficient there is of little use, and a few carriers of the other sign can set it.", "The highest power factor is sought among the dopings of 10¹⁷ to 10²¹ per cm³ that give the coefficient the carriers' own sign, and leave the Fermi level within 0.5 eV of the gap. At 600 and 900 K it is still rising at one of those limits. At 600 and 900 K its coefficient is under 100 μV/K in size, so the carriers' own conduction of heat would leave a poor thermoelectric.", "The remaining notes are on the crystal's structure and ground state.", "The ground state's bands, in r²SCAN, touch or overlap only slightly, and that functional can close a real gap."]}, "run_times": {"this_property": ["r²SCAN+SOC single point with band energies, 12 runs (22 atoms, 160 k-points): from 2.5 min (bands at 48 k-points) to 16 min (bands at 230 k-points) on 16 vCPUs, summing to 1.9 h.", "BoltzTraP2, band interpolation and Boltzmann transport, 4 runs (22 atoms, 9 bands): from 52 s (1,558 irreducible k-points) to 1.7 min (2,366 irreducible k-points) on 4 vCPUs, summing to 5.0 min.", "Together these used 31 vCPU-hours."]}}